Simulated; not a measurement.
{"formula": "K3Ag3ZnF8", "space_group": "R-3m", "property": "electric field gradients and quadrupole couplings", "method": {"name": "r²SCAN", "program": "dft", "known_error": "In our tests on 74 crystals, 83 quadrupole couplings of various elements lay typically 10% from the measured ones, and within 25% four times in five, though small ones can be far off."}, "notes": ["The gradients are for atoms at rest. Vzz is the tensor's principal value of largest size. A coupling is the size of eQVzz/h, for the isotope's tabulated quadrupole moment Q (Stone, IAEA, INDC(NDS)-0833, 2021). A site's number counts its element's sites in the structure's order.", "The remaining notes are on the crystal's structure and ground state.", "r²SCAN puts Cu's and Ag's filled d levels too high, so such a compound's gap is typically 1 to 2 eV too narrow, and can close."], "values": {"sites": {"K": {"Vzz_1e21_V_per_m2": -3.02, "asymmetry": 0.64, "isotope": "39K", "quadrupole_coupling_size_MHz": 4.4, "highest_NQR_line_MHz": 2.35}, "Ag": {"Vzz_1e21_V_per_m2": 5.6, "asymmetry": 0.43}, "Zn": {"Vzz_1e21_V_per_m2": 0.55, "asymmetry": 0.0, "Vzz_axis": "along c", "isotope": "67Zn", "quadrupole_coupling_size_MHz": 1.62, "highest_NQR_line_MHz": 0.486}, "F1": {"Vzz_1e21_V_per_m2": 0.21, "asymmetry": 0.0}, "F2": {"Vzz_1e21_V_per_m2": 3.24, "asymmetry": 0.02}}}, "structure": {"cell": {"a": 7.011, "c": 17.941}, "sites": [["K", "9d", 0.5, 0, 0.5], ["Ag", "9e", 0.5, 0, 0], ["Zn", "3a", 0, 0, 0], ["F", "6c", 0, 0, 0.2552], ["F", "18h", 0.139, 0.861, 0.065]], "relaxed_in": "r²SCAN", "starting_structure": "a calculated one from the Alexandria database"}, "ground_state": {"method": "r²SCAN", "program": "dft", "energy_above_hull_meV_per_atom": 63, "magnetic_order": "none"}, "notes_on_the_results": {"notes": ["The remaining notes are on the crystal's structure and ground state.", "The crystal's relaxation began in space group C2/m with 15 atoms in the primitive cell, and ended within 0.03 Å of the higher symmetry of space group R-3m."]}, "run_times": {"this_property": ["r²SCAN single point with electric field gradients (15 atoms, 196 k-points): 29 s on 4 vCPUs (Intel Xeon)."]}}